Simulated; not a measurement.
{"formula": "Fe3Ge", "space_group": "I4/mmm", "property": "magnetocrystalline anisotropy and orbital moments", "method": {"name": "r²SCAN with spin–orbit coupling, in the projected form, by second variation, summed by tetrahedra", "program": "dft", "known_error": "On 20 ferromagnetic metals in our tests, given their measured structures and orders, it had the measured easy direction for 16 and the anisotropy constant within a factor of two for 10, but another order can reverse its sign. r²SCAN has no unique form for spins that can tilt. On 60 random magnets with small cells, in the DFT code but with smearing, older PAW data and coarser k-meshes, the spin–orbit part in its multicollinear form, which we trust less, differed from the projected form's by a median of 21%, and had the other sign for 6. In the projected form, second variation came within 10% of self-consistent runs for 56 of the 58 of those that had both."}, "notes": ["The anisotropy field is 2K/M, the magnetic hardness is √(K/μ₀M²), and the bound on the energy product is for a coercivity as large as that field.", "The anisotropy is for 0 K, and includes the dipolar energy. We haven't tested the orbital moments against measurements.", "An element's sites are numbered as they come in the structure.", "The remaining notes are on the crystal's structure and ground state.", "r²SCAN puts the magnetic metals Cr, Fe and Co too low in energy beside many of their compounds, so one that has been made can seem unstable, most of all where that element is among its competing phases.", "r²SCAN can give a metal moments that are too large, or that the real one lacks, and can choose the wrong order."], "structure": {"cell": {"a": 3.79, "c": 6.791}, "sites": [["Fe", "2a", 0, 0, 0], ["Fe", "4d", 0, 0.5, 0.25], ["Ge", "2b", 0, 0, 0.5]], "relaxed_in": "r²SCAN", "starting_structure": "a calculated one from the Open Quantum Materials Database"}, "values": {"anisotropy_constant_MJ_per_m3": 1.32, "anisotropy_energy_meV_per_magnetic_atom": 0.13, "easy_axis": "c", "direction_is_clear_of_the_k_point_error": true, "anisotropy_field_T": 1.8, "magnetic_hardness_parameter": 0.7, "bound_on_the_energy_product_kJ_per_m3": 671, "spin_magnetisation_T": 1.84, "orbital_moments_μB": {"spins along c": {"Fe1": 0.054, "Fe2": 0.07}, "spins along a": {"Fe1": 0.05, "Fe2": 0.057}}}, "measured": ["Measured on Fe3Ge (ε (hexagonal), P63/mmc): saturation moment per atom 1.65 μB.", "Measured on Fe3Ge (Ni3Sn type, P63/mmc): saturation moment per atom 1.43 μB."], "ground_state": {"method": "r²SCAN", "program": "dft", "energy_above_hull_meV_per_atom": 48, "magnetic_order": "ferromagnetic"}, "notes_on_the_results": {"notes": ["Spin–orbit coupling is added to the collinear state by second variation. In r²SCAN the spin moments within atomic spheres are Fe1 2.69, Fe2 2.67, Ge −0.08 μB.", "The easy axis is c. Spins at right angles to it, along a, cost 0.134 meV per magnetic atom more, so K = 1.32 MJ/m³, to within about 0.02 from the k-points and how they are summed.", "In meV per magnetic atom, the energy along a less that along c is made of +0.130 from spin–orbit coupling in second variation with smearing, +0.004 from removing the smearing and +0.000 from the dipolar fields between the atoms (without a sample's shape). Half the change in each element's spin–orbit energy is Fe +0.140, Ge −0.012. That splits what two elements cause together equally between them, and would add up to the first part if second order were exact.", "Orbital moments are means over a site's atoms, projected on orthogonalised (Löwdin) atomic orbitals, in second variation, and positive where parallel to the atom's spin.", "The dipolar part is summed over the spin density of the run without spin–orbit coupling. It leaves out each atom's field on itself, taking an atom to be all the points that lie nearest to it.", "In its projected form, r²SCAN sees the spin density only along the direction that is being tested, so a tilt of the spins away from that direction has no exchange field.", "The finest k-mesh has 6,912 points. The directions' energies are summed on it by tetrahedra, which have no smearing but converge more slowly with the k-mesh. The density, the spin and orbital moments and the elements' shares have a Gaussian smearing of 0.1 eV. The PAW data and the cutoff, of 561 eV, are the defaults of the DFT code.", "The remaining notes are on the crystal's structure and ground state.", "The crystal lies 48 meV per atom above another structure of this formula, one from the Materials Project in space group Pm-3m."]}, "run_times": {"this_property": ["r²SCAN single point (4 atoms, 864 k-points, spin-polarised): 11 s on 4 vCPUs (Intel Xeon).", "NumPy and SciPy, dipolar sum over the spin density: 2 s on 4 vCPUs (Intel Xeon).", "r²SCAN single point with force-theorem magnetic anisotropy, continued from the converged state (4 atoms, 864 k-points, 6,912-point k-mesh for the non-self-consistent bands, spin-polarised): 76 s on 4 vCPUs (Intel Xeon).", "Together these used 5.9 vCPU-minutes."]}}